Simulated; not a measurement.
{"material": "amorphous Tb₀.₈Si₀.₂O₀.₉₇N₀.₄₂ on monolayer MoS₂", "family": "amorphous insulators on monolayer channels", "design": {"channel": "MoS2", "host": "Tb", "guest": "Si", "share": 0.2, "nitrogen": 0.3}, "what": "one periodic stack of amorphous Tb₀.₈Si₀.₂O₀.₉₇N₀.₄₂ and monolayer MoS₂, with two interfaces", "formula": "Mo12Tb40H8N22O51S24Si10", "method": "A stack is periodic, with one perfect trigonal prismatic sheet of 12 formula units between the two faces of a film of the insulator. The film was melted and quenched alone by the learned potential PET-MAD, with every mass set to 25 u, and four hydrogens on each face, which extra anions balance (two H₂O in an oxide). Restraints kept it within 21 Å, the anions apart, and each hydrogen on an anion near its face. That potential, with D3's dispersion, laid the sheet on the film and set the stack's height. Then r²SCAN+rVV10 relaxed its atoms for up to about eight steps at Γ, and r²SCAN at one other k-point lined up the sheet and the film's middle by the potentials at their atoms. The insulator's edges are medians over 6 cells of the glass alone, which PET-MAD quenched and r²SCAN relaxed. They are from PBE0 with 1/ε∞ of exact exchange, in one snapshot of PET-MAD's zero-point and 300 K vibrations. The sheet is cut from the 2H crystal, as r²SCAN+rVV10 relaxes that. Its edges are the free sheet's in HSE06, each moved as spin–orbit coupling moves r²SCAN's. The code is our DFT code, but for the crystal, the spin–orbit shifts and the glass's ε∞, which are VASP's.", "check_against_measurements": {"summary": "This method failed its check, against 20 barriers for holes by photoemission on MoS₂ and WS₂ of one or more layers. A change of insulator was 1.31 eV off (root mean square), where 0.5 was allowed and predicting no change gives 1.28. The values were 1.0 eV off, and the worst, one each of TiO₂ and ZnO, 2.5 eV. Three changes of channel on silica were 0.95 eV off, against 0.57. Six conduction edges by internal photoemission were from 0.4 eV too low to 1.4 eV too high. These figures are from before hydrogen was tethered to the anions in the melt. The channel's gap, which the barrier for electrons subtracts, is unchecked, as are the density, the permittivity and the bonds.", "properties": {}}, "known_limit": "Where our DFT code holds a lanthanide's 4f shell in the core, it uses pslibrary's PAW files with an added f projector. That projector was set by agreement with VASP, so a repeat in VASP isn't wholly independent.", "caveats": ["The barriers rest on the dipoles of the film's faces, which the potential and the assumed amount of hydrogen set, and the standard errors leave that out. The potential feels no long-range field, and nothing keeps a film unpolarised. So a stack's barriers are for the film's middle, between faces whose own can differ by 2 eV. An insulator that is grown on a sheet may meet it quite differently, and its screening of the sheet's gap isn't included.", "A stack has a gap if r²SCAN gives it over 0.3 eV at its one k-point. The others are averaged in, and the mean is unsound if they are the majority.", "The learned potential treated Tb as Y. DFT has Tb with its 4f shell in the core, so the edges leave out any 4f levels.", "By our own rule, a cell is partly crystallised if its cations' strongest Bragg peak is over half a perfect crystal's. Glassy ones have 0.15 to 0.4 of it, and some lie between.", "The hybrid's gaps of these glasses can miss those of real films by about 2 eV either way. Silica's is 9.9 eV against a measured 8.9 (Afanas'ev and Stesmans, 2000).", "The quick quench leaves defects in some films, such as molecules of water, or silicon with under four anions."], "this_stack": {"electron_barrier_ev": null, "hole_barrier_ev": null, "r2scan_gap_at_one_k_point_ev": 0.228}, "mean_of_all_stacks": {"electron_barrier_ev": null, "hole_barrier_ev": null, "percent_with_a_gap": 25.0}, "partly_crystallised": false, "strongest_bragg_peak_of_the_cations": 0.321, "closest_pair_across_without_hydrogen": {"atoms": "S–N", "angstrom": 2.8}, "hydrogens_on_no_anion": 0, "oxygens_with_two_or_more_hydrogens": 0, "silicons_with_under_four_anions": 0, "quench_ps": 14.7, "structure_from_learned_potential": {"lattice_angstrom": [[11.0, 0.0, 0.0], [-5.5, 9.526, 0.0], [0.0, 0.0, 25.814]], "sites_fractional": [["Mo", 0.1836, 0.6847, 0.0572], ["S", 0.8485, 0.3511, 0.9967], ["S", 0.8453, 0.3472, 0.1166], ["Mo", 0.3488, 0.0181, 0.0567], ["S", 0.0158, 0.6863, 0.9979], ["S", 0.016, 0.6871, 0.1171], ["Mo", 0.1832, 0.1855, 0.056], ["S", 0.8505, 0.8537, 0.9976], ["S", 0.8491, 0.8541, 0.1176], ["Mo", 0.3504, 0.5181, 0.0555], ["S", 0.0153, 0.1861, 0.9967], ["S", 0.0169, 0.1854, 0.117], ["Mo", 0.5158, 0.8506, 0.0569], ["S", 0.1816, 0.5183, 0.9962], ["S", 0.1844, 0.517, 0.1169], ["Mo", 0.5147, 0.3487, 0.0554], ["S", 0.1813, 0.0169, 0.9967], ["S", 0.184, 0.0205, 0.1173], ["Mo", 0.683, 0.6856, 0.0574], ["S", 0.3489, 0.3508, 0.9946], ["S", 0.3527, 0.3537, 0.1142], ["Mo", 0.8491, 0.0192, 0.057], ["S", 0.5179, 0.6858, 0.9961], ["S", 0.515, 0.6839, 0.117], ["Mo", 0.68, 0.1823, 0.0563], ["S", 0.3489, 0.8506, 0.9968], ["S", 0.3495, 0.8523, 0.1175], ["Mo", 0.8486, 0.5165, 0.0575], ["S", 0.5148, 0.1821, 0.9956], ["S", 0.5144, 0.1844, 0.1166], ["Mo", 0.016, 0.8545, 0.0577], ["S", 0.6837, 0.5171, 0.9978], ["S", 0.6801, 0.5151, 0.117], ["Mo", 0.0156, 0.351, 0.0569], ["S", 0.6819, 0.0168, 0.9964], ["S", 0.6813, 0.0174, 0.1169], ["Tb", 0.5755, 0.1415, 0.7345], ["O", 0.1545, 0.8913, 0.5781], ["O", 0.1882, 0.1304, 0.6265], ["O", 0.0819, 0.0606, 0.5022], ["O", 0.1246, 0.909, 0.698], ["Tb", 0.8858, 0.2539, 0.3291], ["O", 0.2743, 0.794, 0.6476], ["O", 0.82, 0.8228, 0.5184], ["O", 0.3961, 0.7203, 0.5547], ["O", 0.13, 0.8549, 0.7967], ["Tb", 0.6253, 0.0079, 0.3983], ["Tb", 0.2878, 0.4936, 0.5123], ["O", 0.088, 0.5376, 0.7913], ["Si", 0.6854, 0.6595, 0.6379], ["Tb", 0.999, 0.6717, 0.6073], ["Tb", 0.7759, 0.0142, 0.6676], ["O", 0.5558, 0.6489, 0.4774], ["O", 0.9543, 0.3621, 0.4123], ["Tb", 0.1741, 0.9358, 0.3259], ["Tb", 0.2844, 0.7959, 0.4184], ["Tb", 0.3734, 0.3382, 0.613], ["N", 0.2995, 0.3788, 0.6993], ["Tb", 0.3039, 0.1799, 0.4752], ["N", 0.8613, 0.7642, 0.6324], ["Tb", 0.7748, 0.4909, 0.2361], ["Si", 0.8507, 0.7538, 0.2844], ["O", 0.2543, 0.9342, 0.4716], ["N", 0.2056, 0.3417, 0.4365], ["Tb", 0.5457, 0.1978, 0.316], ["O", 0.7484, 0.2547, 0.5321], ["O", 0.6454, 0.6072, 0.698], ["Tb", 0.6573, 0.2992, 0.6139], ["O", 0.6119, 0.9538, 0.7282], ["O", 0.6731, 0.5029, 0.7948], ["N", 0.5661, 0.9828, 0.4856], ["O", 0.3834, 0.9576, 0.3577], ["N", 0.4904, 0.2441, 0.6754], ["N", 0.7777, 0.6985, 0.2257], ["Tb", 0.3735, 0.6696, 0.6403], ["Tb", 0.2032, 0.4454, 0.2582], ["N", 0.1396, 0.4156, 0.3418], ["O", 0.0959, 0.227, 0.7881], ["Tb", 0.6273, 0.6485, 0.8331], ["O", 0.1625, 0.5214, 0.6921], ["O", 0.3007, 0.9193, 0.2602], ["Tb", 0.3262, 0.8746, 0.5418], ["Si", 0.1711, 0.3872, 0.6633], ["Tb", 0.8976, 0.7742, 0.7233], ["O", 0.6395, 0.0677, 0.306], ["N", 0.7329, 0.4901, 0.4355], ["Si", 0.389, 0.3126, 0.2598], ["Tb", 0.1484, 0.7342, 0.222], ["Tb", 0.9368, 0.2729, 0.5871], ["O", 0.6079, 0.7543, 0.6231], ["O", 0.6009, 0.8421, 0.8172], ["N", 0.4812, 0.0882, 0.5713], ["O", 0.5367, 0.2277, 0.4807], ["N", 0.2681, 0.2987, 0.2175], ["Si", 0.5866, 0.1297, 0.5171], ["O", 0.986, 0.5011, 0.2194], ["Tb", 0.9375, 0.4639, 0.4863], ["Tb", 0.3002, 0.0132, 0.6434], ["O", 0.9807, 0.251, 0.2546], ["Si", 0.9206, 0.9678, 0.3711], ["O", 0.977, 0.6197, 0.8776], ["Tb", 0.0074, 0.842, 0.8698], ["Tb", 0.631, 0.8427, 0.5338], ["Tb", 0.2387, 0.2148, 0.8473], ["O", 0.9009, 0.9121, 0.3089], ["Tb", 0.2541, 0.283, 0.3599], ["O", 0.8251, 0.0338, 0.5832], ["Tb", 0.4453, 0.858, 0.293], ["O", 0.7851, 0.3875, 0.3089], ["N", 0.0963, 0.0503, 0.3859], ["O", 0.77, 0.6916, 0.8967], ["Si", 0.1356, 0.4419, 0.4072], ["Tb", 0.2328, 0.4671, 0.7734], ["O", 0.3273, 0.1735, 0.3008], ["Tb", 0.0158, 0.8449, 0.4649], ["Si", 0.4989, 0.8538, 0.7735], ["N", 0.3265, 0.1507, 0.7774], ["O", 0.7381, 0.6368, 0.3282], ["O", 0.3869, 0.7017, 0.7475], ["O", 0.5457, 0.3349, 0.2473], ["N", 0.0046, 0.0496, 0.8735], ["Si", 0.6031, 0.3232, 0.4268], ["Tb", 0.9195, 0.3871, 0.7007], ["N", 0.0072, 0.2444, 0.6691], ["O", 0.5095, 0.786, 0.3703], ["N", 0.406, 0.9402, 0.783], ["Tb", 0.8862, 0.5755, 0.3615], ["O", 0.7218, 0.1816, 0.6658], ["N", 0.9454, 0.6503, 0.5201], ["O", 0.395, 0.4526, 0.8197], ["Tb", 0.6096, 0.6599, 0.3944], ["Tb", 0.1387, 0.1324, 0.7159], ["Tb", 0.9931, 0.9641, 0.5803], ["Tb", 0.8685, 0.4991, 0.8061], ["N", 0.8497, 0.0706, 0.385], ["Si", 0.2933, 0.9941, 0.807], ["Tb", 0.4886, 0.3902, 0.7411], ["O", 0.9455, 0.6028, 0.7257], ["O", 0.9048, 0.9848, 0.725], ["O", 0.6203, 0.5174, 0.5985], ["Tb", 0.9934, 0.1708, 0.4582], ["N", 0.2406, 0.4478, 0.6033], ["N", 0.8961, 0.4398, 0.6188], ["O", 0.6461, 0.2231, 0.3934], ["N", 0.1878, 0.581, 0.4485], ["O", 0.3742, 0.3482, 0.5284], ["O", 0.0376, 0.3413, 0.515], ["O", 0.2957, 0.6709, 0.2486], ["O", 0.8475, 0.8107, 0.806], ["O", 0.0812, 0.7606, 0.3918], ["Tb", 0.8641, 0.0186, 0.8063], ["O", 0.3952, 0.437, 0.2976], ["O", 0.8354, 0.8215, 0.407], ["Tb", 0.7141, 0.5937, 0.5147], ["O", 0.4555, 0.3035, 0.401], ["O", 0.7708, 0.2911, 0.7701], ["Tb", 0.1831, 0.7337, 0.7371], ["N", 0.2655, 0.0181, 0.8715], ["N", 0.9893, 0.7221, 0.2842], ["H", 0.6907, 0.7014, 0.2146], ["H", 0.2211, 0.216, 0.1932], ["H", 0.9723, 0.4303, 0.1944], ["H", 0.9637, 0.173, 0.2331], ["H", 0.7518, 0.6324, 0.9266], ["H", 0.3352, 0.0289, 0.8995], ["H", 0.0647, 0.6198, 0.8745], ["H", 0.9733, 0.0663, 0.9088]]}, "structure_after_r2scan": {"lattice_angstrom": [[11.0, 0.0, 0.0], [-5.5, 9.526, 0.0], [0.0, 0.0, 25.814]], "sites_fractional": [["Mo", 0.1407, 0.6994, 0.0548], ["S", 0.806, 0.3667, 0.9949], ["S", 0.8042, 0.3631, 0.1157], ["Mo", 0.306, 0.0323, 0.0551], ["S", 0.9733, 0.7012, 0.996], ["S", 0.9754, 0.7009, 0.1166], ["Mo", 0.1409, 0.2003, 0.054], ["S", 0.8074, 0.8672, 0.9948], ["S", 0.8062, 0.867, 0.1165], ["Mo", 0.3083, 0.5333, 0.0522], ["S", 0.9725, 0.1997, 0.9944], ["S", 0.9749, 0.2001, 0.1152], ["Mo", 0.4743, 0.8658, 0.0547], ["S", 0.1385, 0.5329, 0.9934], ["S", 0.1445, 0.5326, 0.1142], ["Mo", 0.4718, 0.3643, 0.0548], ["S", 0.1391, 0.0312, 0.9944], ["S", 0.1407, 0.0349, 0.1156], ["Mo", 0.6415, 0.7002, 0.0554], ["S", 0.3072, 0.3643, 0.9922], ["S", 0.3069, 0.3689, 0.1132], ["Mo", 0.8066, 0.0325, 0.0552], ["S", 0.4776, 0.7018, 0.9933], ["S", 0.4727, 0.698, 0.1148], ["Mo", 0.6387, 0.1984, 0.0549], ["S", 0.3068, 0.8658, 0.9944], ["S", 0.3076, 0.8659, 0.1155], ["Mo", 0.8067, 0.5323, 0.0562], ["S", 0.4723, 0.1981, 0.9941], ["S", 0.4718, 0.1985, 0.1158], ["Mo", 0.9727, 0.8672, 0.0561], ["S", 0.6392, 0.5309, 0.9961], ["S", 0.638, 0.5309, 0.1163], ["Mo", 0.9733, 0.3668, 0.055], ["S", 0.6406, 0.0329, 0.9942], ["S", 0.6394, 0.0321, 0.1156], ["Tb", 0.581, 0.1365, 0.738], ["O", 0.1629, 0.8896, 0.5788], ["O", 0.1973, 0.1248, 0.629], ["O", 0.0968, 0.0586, 0.5041], ["O", 0.13, 0.8981, 0.6991], ["Tb", 0.9051, 0.2556, 0.3266], ["O", 0.2801, 0.7857, 0.6453], ["O", 0.8357, 0.8178, 0.5197], ["O", 0.4089, 0.7141, 0.5558], ["O", 0.1306, 0.8486, 0.7982], ["Tb", 0.6466, 0.0046, 0.3972], ["Tb", 0.2997, 0.4913, 0.5116], ["O", 0.1017, 0.5403, 0.7959], ["Si", 0.6947, 0.658, 0.6393], ["Tb", 0.0112, 0.667, 0.6096], ["Tb", 0.7837, 0.0091, 0.6683], ["O", 0.5733, 0.6467, 0.4784], ["O", 0.9729, 0.3888, 0.4029], ["Tb", 0.187, 0.9272, 0.3271], ["Tb", 0.3081, 0.8019, 0.4215], ["Tb", 0.3803, 0.3328, 0.6127], ["N", 0.3074, 0.3761, 0.7007], ["Tb", 0.3181, 0.1722, 0.4746], ["N", 0.8708, 0.758, 0.6341], ["Tb", 0.7832, 0.4889, 0.2365], ["Si", 0.8728, 0.7524, 0.2858], ["O", 0.2686, 0.9348, 0.4739], ["N", 0.215, 0.3402, 0.4347], ["Tb", 0.5603, 0.1894, 0.3158], ["O", 0.7607, 0.2507, 0.5318], ["O", 0.6534, 0.6049, 0.6993], ["Tb", 0.6638, 0.2909, 0.615], ["O", 0.6251, 0.9528, 0.733], ["O", 0.6868, 0.5056, 0.7965], ["N", 0.5799, 0.9798, 0.4845], ["O", 0.4038, 0.9538, 0.3564], ["N", 0.4986, 0.2402, 0.6772], ["N", 0.7967, 0.7063, 0.2265], ["Tb", 0.3823, 0.6621, 0.6417], ["Tb", 0.2308, 0.4423, 0.2569], ["N", 0.1607, 0.4127, 0.3385], ["O", 0.1029, 0.2234, 0.7905], ["Tb", 0.6325, 0.6424, 0.8367], ["O", 0.1668, 0.514, 0.694], ["O", 0.3141, 0.9104, 0.2596], ["Tb", 0.334, 0.8678, 0.5449], ["Si", 0.1768, 0.3805, 0.6649], ["Tb", 0.9014, 0.765, 0.7262], ["O", 0.6575, 0.062, 0.3041], ["N", 0.7488, 0.4885, 0.4355], ["Si", 0.3998, 0.294, 0.2573], ["Tb", 0.159, 0.7272, 0.2204], ["Tb", 0.9505, 0.2722, 0.5865], ["O", 0.6209, 0.7571, 0.6258], ["O", 0.6014, 0.8327, 0.8203], ["N", 0.4912, 0.0861, 0.5704], ["O", 0.552, 0.225, 0.4797], ["N", 0.2742, 0.2726, 0.2156], ["Si", 0.5987, 0.1253, 0.5166], ["O", 0.9822, 0.4981, 0.2102], ["Tb", 0.9482, 0.4607, 0.4841], ["Tb", 0.3084, 0.008, 0.6455], ["O", 0.9954, 0.2744, 0.2457], ["Si", 0.9449, 0.9711, 0.3724], ["O", 0.9789, 0.6145, 0.8828], ["Tb", 0.0105, 0.8408, 0.8712], ["Tb", 0.6442, 0.8394, 0.5347], ["Tb", 0.2482, 0.2113, 0.8472], ["O", 0.9334, 0.9122, 0.3108], ["Tb", 0.2723, 0.2792, 0.36], ["O", 0.8341, 0.0313, 0.583], ["Tb", 0.4622, 0.8507, 0.2926], ["O", 0.7982, 0.3821, 0.3062], ["N", 0.1189, 0.0498, 0.389], ["O", 0.7756, 0.6795, 0.9026], ["Si", 0.1529, 0.4452, 0.404], ["Tb", 0.2415, 0.4634, 0.7753], ["O", 0.3418, 0.1626, 0.3005], ["Tb", 0.0285, 0.8413, 0.4671], ["Si", 0.5044, 0.8471, 0.775], ["N", 0.3309, 0.1424, 0.7793], ["O", 0.7599, 0.6348, 0.3284], ["O", 0.3971, 0.6975, 0.7464], ["O", 0.5567, 0.3193, 0.2436], ["N", 0.0043, 0.0436, 0.8776], ["Si", 0.62, 0.3211, 0.4263], ["Tb", 0.9233, 0.3772, 0.7017], ["N", 0.0139, 0.2363, 0.6707], ["O", 0.5329, 0.7832, 0.3685], ["N", 0.4065, 0.9288, 0.784], ["Tb", 0.9089, 0.5657, 0.3624], ["O", 0.7251, 0.1746, 0.6687], ["N", 0.9602, 0.6442, 0.5218], ["O", 0.4039, 0.4464, 0.8224], ["Tb", 0.6315, 0.6569, 0.3958], ["Tb", 0.145, 0.1263, 0.7175], ["Tb", 0.0031, 0.9614, 0.5824], ["Tb", 0.8789, 0.4923, 0.8084], ["N", 0.8757, 0.0778, 0.383], ["Si", 0.2956, 0.9846, 0.8084], ["Tb", 0.4998, 0.3899, 0.7407], ["O", 0.9511, 0.5932, 0.7288], ["O", 0.9119, 0.9789, 0.7271], ["O", 0.6262, 0.5167, 0.5998], ["Tb", 0.0101, 0.1661, 0.4601], ["N", 0.2426, 0.4388, 0.6041], ["N", 0.9023, 0.4331, 0.6204], ["O", 0.6653, 0.2218, 0.3928], ["N", 0.2083, 0.5828, 0.4459], ["O", 0.3848, 0.3437, 0.528], ["O", 0.0502, 0.3417, 0.513], ["O", 0.3088, 0.6636, 0.2441], ["O", 0.8506, 0.8093, 0.8092], ["O", 0.1001, 0.7595, 0.3926], ["Tb", 0.8629, 0.0136, 0.8065], ["O", 0.4119, 0.4254, 0.2924], ["O", 0.8522, 0.8269, 0.4085], ["Tb", 0.7259, 0.5873, 0.5172], ["O", 0.4731, 0.301, 0.3997], ["O", 0.7791, 0.2816, 0.7744], ["Tb", 0.1893, 0.727, 0.7381], ["N", 0.2695, 0.0082, 0.8735], ["N", 0.0066, 0.715, 0.2838], ["H", 0.708, 0.7104, 0.2189], ["H", 0.2185, 0.1798, 0.197], ["H", 0.9749, 0.4056, 0.2153], ["H", 0.9747, 0.195, 0.2242], ["H", 0.7864, 0.603, 0.915], ["H", 0.3437, 0.0258, 0.9004], ["H", 0.067, 0.6154, 0.8795], ["H", 0.9891, 0.1084, 0.9019]]}, "definitions": "The barrier for holes is the channel's valence edge less the insulator's, and that for electrons is the insulator's conduction edge less the channel's. By our own rule, the glass's valence edge passes over one filled level for every 20 anions, which in oxides usually puts it 0.2 to 0.7 eV under the highest, and with nitrogen can put it further. Its conduction edge passes over up to as many empty levels that are spread over fewer than ten atoms.", "notes_on_the_results": {"why_null": "Most of this design's stacks have no gap, so charge can cross their interfaces and pin the line-up. The mean barriers are left null, as are those of each stack with no gap."}, "run_times": ["r²SCAN and HSE06 on the channel in our DFT code, 2 runs (3 to 12 atoms): 8 to 30 s each on 16 vCPUs (AMD EPYC, Intel Xeon).", "melt, quench and vibrations of the glass with PET-MAD, 6 runs (103 atoms): 1,959 to 2,384 s each on 4 vCPUs (AMD EPYC).", "r²SCAN relaxation of the glass in our DFT code, 6 runs (103 atoms): 159 to 910 s each on 16 vCPUs (AMD EPYC, Intel Xeon).", "levels of the glass in our DFT code, once with HSE06 and twice with dielectric-dependent PBE0, 6 runs (103 atoms): 219 to 368 s each on 16 vCPUs (AMD EPYC).", "melt and quench of the film with PET-MAD, 16 runs (131 atoms): 889 to 2,569 s each on 4 vCPUs (AMD EPYC, Intel Xeon).", "relaxation of the sheet on the film with PET-MAD and D3, 16 runs (167 atoms): 389 to 765 s each on 4 vCPUs (AMD EPYC).", "r²SCAN+rVV10 relaxation of the stack in our DFT code, 16 runs (167 atoms): 89 to 169 s each on 16 vCPUs (AMD EPYC, Intel Xeon)."]}